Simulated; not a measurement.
{"formula": "CaRuO3", "space_group": "P6_322", "property": "orbital make-up of the electronic states", "method": {"name": "r²SCAN, with Löwdin's projections of the states", "program": "our DFT code", "known_error": "In our tests on 61 crystals, our DFT code and VASP agreed within 0.05 eV on a centre and 1 point on a share nine times in ten, but another choice of orbitals often changes a share by 10 to 60% of itself, and typically moves a centre by 0.1 eV, or by 0.3 for an early metal's d and 0.7 for a metal's p."}, "notes": ["Our DFT code projects the states on free atoms' orbitals, made orthogonal by Löwdin's method, and our own script averages over energy, so counts and shares are approximate.", "A shell's centre is the mean energy of the middle 80% of its filled states, over all its element's atoms, and its marks are the means around their 10% and 90% points. Its count includes its share of the bonds, so a formally empty shell has one too.", "What a shell has below the lowest energy that is counted, as in the 2s bands of N, O and F, is left out, so its count can be short.", "Energies are from the Fermi level, and states are counted down to −12 eV. A shell may have gaps between its marks, so its centre is a mean and needn't be a level. Weight in a distant band can pull a mark far out, and the centre too.", "Densities of states are of both spins, and are converged to about 5%, except beside narrow peaks and in dips. Those at the Fermi level are averaged over about 0.1 eV, so beside a steep edge they take in its tail.", "The rest of the states lies in shells that aren't named, such as most elements' outer s, or in no orbital, as between the atoms. Most metals' empty p shells aren't projected on, so their neighbours' counts and shares take in part of that weight.", "The empty d shell of Ca is projected on for the shares, and not for the counts.", "The d shell of Ca is wide enough to take in part of the neighbours' states, so its weight at the Fermi level can be too high.", "The remaining notes are on the crystal's structure and ground state.", "Without a U, r²SCAN can turn an insulating oxide or halide with moments into a metal.", "r²SCAN can give a metal moments that are too large, or that the real one lacks, and can choose the wrong order."], "caution": "The crystal's structure or ground state is in some doubt; see the notes after the results.", "values": {"filled_shells": {"Ru 4d": {"electrons_per_atom": 6.0, "centre_eV": -3.78, "lower_mark_eV": -6.7, "upper_mark_eV": -0.4}, "O 2p": {"electrons_per_atom": 5.0, "centre_eV": -4.14, "lower_mark_eV": -6.3, "upper_mark_eV": -1.9}}, "states_at_the_fermi_level_per_eV_per_atom": 0.28, "mean_states_per_eV_per_atom_in_ranges_from_the_fermi_level": {"−1.5 to 0 eV": 0.41, "−0.3 to 0 eV": 0.37, "0 to 0.3 eV": 0.27, "0 to 1.5 eV": 0.25}, "shares_at_the_fermi_level_percent": {"Ru 4d": 69, "O 2p": 28, "Ca 3d": 2, "the rest": 2}, "states_at_the_fermi_level_per_eV_per_atom_of_its_element": {"Ca 3d": 0.026, "Ru 4d": 0.95, "O 2p": 0.13}}, "structure": {"cell": {"a": 5.505, "c": 5.085}, "sites": [["Ca", "2c", "1/3", "2/3", 0.25], ["Ru", "2b", 0, 0, 0.25], ["O", "6g", 0.7191, 0, 0]], "relaxed_in": "r²SCAN", "starting_structure": "a calculated one from the Open Quantum Materials Database"}, "ground_state": {"method": "r²SCAN", "program": "our DFT code", "energy_above_hull_meV_per_atom": 66, "magnetic_order": "antiferromagnetic", "kind_of_order_is_decided_in_this_method": false}, "notes_on_the_results": {"notes": ["Within 1.5 eV of the Fermi level the density of states, per eV and atom and averaged over about 0.1 eV, is highest (0.70) at −0.35 eV. It stays above half of that from −0.72 to −0.18 eV. Within 1.5 eV of the Fermi level it is lowest (0.043) at +1.25 eV.", "The remaining notes are on the crystal's structure and ground state.", "The crystal lies 66 meV per atom above another structure of this formula, a measured one (COD 1533864) in space group Pnma.", "The magnetic order is undecided, since the lowest states are too close to rank with confidence.", "The ground state leaves out spin–orbit coupling, which is strong on Ru, and can change or remove the moments, and with them the order and any gap."]}, "run_times": {"this_property": ["Our DFT code, r²SCAN single point with density of states, 2 runs (20 atoms, 196 k-points, 1,092-point k-mesh for the density of states, spin-polarised): 2.4 min each on 16 vCPUs (AMD EPYC).", "Of these, the runs added for the analysis of the shells (methods run: r²SCAN) used 39 vCPU-minutes.", "Of these, the runs added for the analysis of the Fermi level (methods run: r²SCAN) used 39 vCPU-minutes.", "A calculation may also rest on runs that weren't added for it."]}}